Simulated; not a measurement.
{"formula": "MnAuPaO6", "space_group": "P4_2nm", "property": "effective masses", "method": {"name": "r²SCAN+U without spin–orbit coupling or phonons, as the bare bands' conductivity masses, averaged over each edge's carriers at 300 K", "program": "The DFT code and BoltzTraP2 26.3.1", "known_error": "We have no test on magnets or on f bands, whose masses depend strongly on the functional and the U."}, "notes": ["A carrier's mass is the harmonic mean over directions.", "The distance to the next band is the least at one k-point, among the states within 0.1 eV of the edge.", "The moments are held in their order, which a real crystal may have lost at 300 K. Another order, even of nearly the same energy, can halve or double a heavy mass.", "Values are capped at 50 mₑ. A heavier mass is only rough, and the interpolation's noise can make it far too light.", "These masses can depend strongly on the U, and with the same U two codes differed by a quarter in one of our tests. Real carriers in such a crystal may hop as small polarons, which are left out.", "In reality an actinide's 5f bands are much changed by spin–orbit coupling and by correlation, which are left out, so the figures for any edge that is made of them are only a rough guide.", "The remaining notes are on the crystal's structure and ground state.", "Few compounds of Pa have been made, so a missing competing phase is likelier than usual.", "The ground state's band edges weren't searched for again with spin–orbit coupling, so its gap with that may be too wide. The ground state's two gaps alone don't show whether spin–orbit coupling has inverted the bands.", "In our tests on oxides, the gap in r²SCAN with a U missed measured ones by 0.5 eV on average, and was about as often too wide as too narrow.", "r²SCAN+U can choose the wrong magnetic order, or give one to a crystal that really has none."], "caution": "Some of these results are doubtful; see the notes after them.", "structure": {"cell": {"a": 4.994, "c": 9.285}, "sites": [["Mn", "2a", 0, 0, 0], ["Au", "2a", 0, 0, 0.3311], ["Pa", "2a", 0, 0, 0.6675], ["O", "4c", 0.1713, 0.1713, 0.8529], ["O", "4c", 0.179, 0.179, 0.1616], ["O", "4c", 0.2078, 0.2078, 0.4965]], "relaxed_in": "r²SCAN+U (U = 1.7 eV on Mn)", "starting_structure": "a calculated one from the Alexandria database"}, "values": {"electron_mass_mₑ": 1.7, "electron_masses_by_direction_mₑ": {"in the ab plane": 1.2, "along c": 18}, "electron_density_of_states_mass_mₑ": 3.8, "effective_density_of_conduction_states_at_300_K_per_cm3": 1.9e+20, "distance_to_the_next_conduction_band_of_its_spin_eV": 0.0, "hole_mass_mₑ": 1.4, "hole_masses_by_direction_mₑ": {"in the ab plane": 0.92, "along c": "over 50"}, "hole_density_of_states_mass_mₑ": 4.0, "effective_density_of_valence_states_at_300_K_per_cm3": 2e+20, "distance_to_the_next_valence_band_of_its_spin_eV": 0.0}, "ground_state": {"method": "r²SCAN+U", "program": "dft", "energy_above_hull_meV_per_atom": 199, "magnetic_order": "antiferromagnetic"}, "notes_on_the_results": {"notes": ["Holes: 0.92 mₑ in the ab plane and over 130 along c, with a harmonic mean of 1.37. Their density-of-states mass, with all bands and valleys, is 4.02 mₑ. Two bands of one spin meet at the edge, to within 5 meV.", "The gap of these bands, 0.22 eV, is well under HSE06's, 1.13, but HSE06 can overstate the gaps of such compounds, so either may be the nearer.", "The real crystal may be a metal, without these band edges.", "The magnetic cell is twice as large as the crystal's primitive cell. That folds the bands, so the next band can be the same one, brought from another wavevector.", "The remaining notes are on the crystal's structure and ground state.", "Against the structure on which the magnetic orders were first compared, the lowest one's relaxation shifts atoms by up to 0.10 Å."]}, "run_times": {"this_property": ["r²SCAN+U single point with band energies, 9 runs (36 atoms, 200 k-points, spin-polarised): from 62 s (bands at 20 k-points) to 22 min (bands at 160 k-points) on 16 vCPUs, summing to 88 min.", "BoltzTraP2, band interpolation and Boltzmann transport (36 atoms, 12 bands, 404 irreducible k-points): 8 s on 4 vCPUs (AMD EPYC).", "Together these used 23 vCPU-hours."]}}